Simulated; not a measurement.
{"formula": "Y5Rh2Au2", "space_group": "Cmce", "property": "electric field gradients and quadrupole couplings", "method": {"name": "r²SCAN", "program": "dft", "known_error": "These runs use's own PAW data, which differ from the ground state's."}, "notes": ["The gradients are for atoms at rest. Vzz is the tensor's principal value of largest size. A coupling is the size of eQVzz/h, for the isotope's tabulated quadrupole moment Q (Stone, IAEA, INDC(NDS)-0833, 2021). A site's number counts its element's sites in the structure's order.", "Spin–orbit coupling is left out, which can move the gradients at and beside Au. In our tests it moved some heavy elements' by next to nothing, and Bi's in Bi₂Se₃ by over half."], "caution": "Some of these results are doubtful; see the notes after them.", "structure": {"cell": {"a": 15.316, "b": 7.371, "c": 7.565}, "sites": [["Y", "4a", 0, 0, 0], ["Y", "16g", 0.1318, 0.1723, 0.3279], ["Rh", "8f", 0, 0.1287, 0.6305], ["Au", "8d", 0.2075, 0, 0]], "relaxed_in": "r²SCAN", "starting_structure": "a calculated one from the Alexandria database"}, "values": {"sites": {"Y1": {"Vzz_1e21_V_per_m2": -1.23, "asymmetry": 0.66}, "Y2": {"Vzz_1e21_V_per_m2": 2.8, "asymmetry": 0.73}, "Rh": {"Vzz_1e21_V_per_m2": -6.31, "asymmetry": 0.56}, "Au": {"Vzz_1e21_V_per_m2": -17.0, "asymmetry": 0.24, "Vzz_axis": "along a (towards a neighbouring Y)", "isotope": "197Au", "quadrupole_coupling_size_MHz": 224, "highest_NQR_line_MHz": 113}}}, "ground_state": {"method": "r²SCAN", "program": "dft", "energy_above_hull_meV_per_atom": 27, "magnetic_order": "none"}, "notes_on_the_results": {"notes": ["By Löwdin's projections in the DFT code, Au's d orbitals hold 9.59 electrons, and dxy + dx²−y² − (dxz + dyz)/2 − dz² is +0.02, with z along the axis of Vzz. These counts move charge from anions to cations, so they compare only between sites with like neighbours, and to about 0.03 electron. A positive imbalance makes Vzz more positive, but uneven p orbitals, which aren't counted, often outweigh it.", "The gradient at Au is less sure than the known error says. Those of linear gold(I) were 11 to 38% too small, and those of square-planar gold(III) up to 1.9 mm/s off, most of all where the measured one is near zero.", "At Y1, Y2 and Rh, a coarser mesh of k-points may change the gradient by up to a quarter, or by 0.04 × 10²¹ V/m² where it is small."]}, "run_times": {"this_property": ["r²SCAN single point with electric field gradients (18 atoms, 560 k-points): 94 s on 16 vCPUs (Intel Xeon).", "r²SCAN single point with electric field gradients on a coarser k-mesh as a check (18 atoms, 240 k-points): 2.1 min on 4 vCPUs (Intel Xeon).", "r²SCAN single point (18 atoms, 240 k-points): 27 s on 16 vCPUs (AMD EPYC).", "Together these used 41 vCPU-minutes."]}}